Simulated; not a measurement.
{"formula": "Sc2FeRh", "space_group": "P4/mmm", "property": "electric field gradients and quadrupole couplings", "method": {"name": "r²SCAN", "program": "dft", "known_error": "In our tests on 74 crystals, none a known magnet or with a U, 83 quadrupole couplings lay typically 10% from the measured ones, but small ones can be far off, and in four salts with nearly degenerate d orbitals Fe's Mössbauer splittings were mostly 1.6 to 3 times too large."}, "notes": ["The gradients are for atoms at rest. Vzz is the tensor's principal value of largest size. A coupling is the size of eQVzz/h, for the isotope's tabulated quadrupole moment Q (Stone, IAEA, INDC(NDS)-0833, 2021).", "The gradients are those of the magnetic state, whose order, uneven filling of the orbitals or slight distortion can give a site a gradient or an asymmetry that the structure's symmetry forbids. Where it makes a site's atoms differ, the largest is given. An NQR line leaves out the hyperfine field of that order, which would split it.", "The remaining notes are on the crystal's structure and ground state.", "r²SCAN puts the magnetic metals Cr, Fe and Co too low in energy beside many of their compounds, so one that has been made can seem unstable, most of all where that element is among its competing phases.", "r²SCAN can give a metal moments that are too large, or that the real one lacks, and can choose the wrong order."], "caution": "Some of these results are doubtful; see the notes after them.", "values": {"sites": {"Sc": {"Vzz_1e21_V_per_m2": -0.72, "asymmetry": 0.0, "Vzz_axis": "along c", "isotope": "45Sc", "quadrupole_coupling_size_MHz": 3.81, "highest_NQR_line_MHz": 0.816}, "Fe": {"Vzz_1e21_V_per_m2": -3.45, "asymmetry": 0.0}, "Rh": {"Vzz_1e21_V_per_m2": 1.39, "asymmetry": 0.0}}}, "structure": {"cell": {"a": 3.165, "c": 6.682}, "sites": [["Sc", "2g", 0, 0, 0.2552], ["Fe", "1c", 0.5, 0.5, 0], ["Rh", "1d", 0.5, 0.5, 0.5]], "relaxed_in": "r²SCAN", "starting_structure": "a calculated one from the Alexandria database"}, "ground_state": {"method": "r²SCAN", "program": "dft", "energy_above_hull_meV_per_atom": 123, "magnetic_order": "ferromagnetic"}, "notes_on_the_results": {"notes": ["At Fe and Rh, a coarser mesh of k-points may change the gradient by up to a quarter, or by 0.04 × 10²¹ V/m² where it is small."]}, "run_times": {"this_property": ["r²SCAN single point with electric field gradients, 2 runs (4 atoms, spin-polarised): 36 s (5,776 k-points) and 60 s (14,872 k-points) on 16 vCPUs."]}}